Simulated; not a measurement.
{"series": "Exchange of hydroxide, oxide or water for L, with a charge of 0, to give Mo(VI) with 3 × L, at a net charge of −1", "what_changes": "the ligand L", "about": "These values are gathered from the members' own records, and the series may have further members that aren't given here. A pair of members is compared in the methods that have both. The methods disagree on it if two put it in opposite orders, each by more than any stated margin, and it's otherwise too close to tell if one is within that margin. Signs are counted likewise. A percentage is null where the mean size is within the margin. Agreement between methods doesn't show that they're right.", "quantities": [{"quantity": "log₁₀ K of exchange, with 12 outer waters", "methods_and_checks": ["Single points in def2-TZVPD and SMD water, with any CCSD(T) in a local approximation (DLPNO) and near its basis limit, on B3LYP-D4's structures and vibrations of the lowest forms that a learned potential proposed, at 25 °C. Any CCSD(T) has ωB97M-V's outer waters. All methods share their arrangements, which scatter by about 6 kJ/mol a solute, so small differences between members may be chance. We found too few measured constants of this sort to check it. As a rough guide, this is the check of our binding constants. Against 553 binding constants that were measured, or follow from measured constants, ωB97M-V's values with 12 outer waters were 2.5 powers of ten off on average (50% of their mean size), with a mean error of +1.8."], "members": [{"member": "fluoride, as HF", "note": "[MoO₂F₂(OH)(H₂O)]⁻ + HF ⇌ [MoO₂F₃(H₂O)]⁻ + H₂O.", "ωB97M-V": 5.6, "PBE0-D3(BJ)": 4.5, "r²SCAN-D4": 4.9}, {"member": "oxalate, as C₂H₂O₄", "note": "[MoO₂(C₂H₂O₄)(C₂O₄)(OH)]⁻ + C₂H₂O₄ ⇌ [MoO₂(C₂HO₄)(C₂H₂O₄)(C₂O₄)]⁻ + H₂O.", "ωB97M-V": -2.6, "PBE0-D3(BJ)": -3.7, "r²SCAN-D4": -3.4}, {"member": "peroxide, as H₂O₂", "note": "[MoO(O₂)₂(OH)(H₂O)]⁻ + H₂O₂ ⇌ [MoO(HO₂)(O₂)₂(H₂O)]⁻ + H₂O.", "ωB97M-V": 1.8, "PBE0-D3(BJ)": 2.1, "r²SCAN-D4": 2.7}], "agreement": {"margin": 0.5, "all methods": {"on_each_member's_sign": {"agree": 3, "disagree": 0}, "on_each_pair's_order": {"agree": 3, "disagree": 0}}, "PBE0-D3(BJ) against ωB97M-V": {"on_each_member's_sign": {"agree": 3, "disagree": 0}, "on_each_pair's_order": {"agree": 3, "disagree": 0}, "mean_difference": -0.633, "mean_absolute_difference_as_percent_of_the_mean_size": 25.0, "mean_absolute_difference_in_changes_between_members_as_percent_of_their_mean_size": 17.1}, "r²SCAN-D4 against ωB97M-V": {"on_each_member's_sign": {"agree": 3, "disagree": 0}, "on_each_pair's_order": {"agree": 3, "disagree": 0}, "mean_difference": -0.2, "mean_absolute_difference_as_percent_of_the_mean_size": 24.0, "mean_absolute_difference_in_changes_between_members_as_percent_of_their_mean_size": 20.7}}}, {"quantity": "log₁₀ K of exchange, with no outer waters", "methods_and_checks": ["Single points in def2-TZVPD and SMD water, with any CCSD(T) in a local approximation (DLPNO) and near its basis limit, on B3LYP-D4's structures and vibrations of the lowest forms that a learned potential proposed, at 25 °C. Each species' form was chosen by ωB97M-V, allowing for outer waters, and so needn't be its lowest without them, or in another method. We found too few measured constants of this sort to check it. As a rough guide, this is the check of our binding constants. Against 553 binding constants that were measured, or follow from measured constants, ωB97M-V's values with no outer waters were 9.3 powers of ten off on average (185% of their mean size), with a mean error of +9.3.", {"for": ["fluoride, as HF", "peroxide, as H₂O₂"], "about": "The local approximation can err more for a metal's oxo ions than for other species. On seven such reactions it was within 0.04 eV of canonical CCSD(T) for four, and off by 1.0, 2.2 and 2.3 powers of ten for the rest, the last being for HMnO₄'s pKa with no outer waters, which it puts at −2.0 against the canonical −4.3 (about 50% off)."}], "members": [{"member": "fluoride, as HF", "note": "[MoO₂F₂(OH)]⁻ + HF ⇌ [MoO₂F₃(H₂O)]⁻.", "ωB97M-V": 6.1, "PBE0-D3(BJ)": 4.6, "r²SCAN-D4": 6.6, "LC-ωPBE-D3(BJ)": 5.7, "CCSD(T)": 5.9}, {"member": "oxalate, as C₂H₂O₄", "note": "[MoO₂(C₂H₂O₄)(C₂O₄)(OH)]⁻ + C₂H₂O₄ ⇌ [MoO₂(C₂HO₄)(C₂H₂O₄)(C₂O₄)]⁻ + H₂O.", "ωB97M-V": -2.5, "PBE0-D3(BJ)": -2.8, "r²SCAN-D4": -2.5, "LC-ωPBE-D3(BJ)": -2.6}, {"member": "peroxide, as H₂O₂", "note": "[MoO(O₂)₂(OH)]⁻ + H₂O₂ ⇌ [MoO(HO₂)(O₂)₂(H₂O)]⁻.", "ωB97M-V": -1.2, "PBE0-D3(BJ)": -2.1, "r²SCAN-D4": 0.3, "LC-ωPBE-D3(BJ)": -2.4, "CCSD(T)": -1.1}], "agreement": {"margin": 0.5, "all methods": {"on_each_member's_sign": {"agree": 2, "disagree": 0, "too_close_to_tell": 1}, "on_each_pair's_order": {"agree": 2, "disagree": 0, "too_close_to_tell": 1}}, "PBE0-D3(BJ) against ωB97M-V": {"on_each_member's_sign": {"agree": 3, "disagree": 0}, "on_each_pair's_order": {"agree": 3, "disagree": 0}, "mean_difference": -0.9, "mean_absolute_difference_as_percent_of_the_mean_size": 27.6, "mean_absolute_difference_in_changes_between_members_as_percent_of_their_mean_size": 14.0}, "r²SCAN-D4 against ωB97M-V": {"on_each_member's_sign": {"agree": 2, "disagree": 0, "too_close_to_tell": 1}, "on_each_pair's_order": {"agree": 3, "disagree": 0}, "mean_difference": 0.667, "mean_absolute_difference_as_percent_of_the_mean_size": 20.4, "mean_absolute_difference_in_changes_between_members_as_percent_of_their_mean_size": 17.4}, "LC-ωPBE-D3(BJ) against ωB97M-V": {"on_each_member's_sign": {"agree": 3, "disagree": 0}, "on_each_pair's_order": {"agree": 2, "disagree": 0, "too_close_to_tell": 1}, "mean_difference": -0.567, "mean_absolute_difference_as_percent_of_the_mean_size": 17.3, "mean_absolute_difference_in_changes_between_members_as_percent_of_their_mean_size": 12.8}, "CCSD(T) against ωB97M-V": {"on_each_member's_sign": {"agree": 2, "disagree": 0}, "on_each_pair's_order": {"agree": 1, "disagree": 0}, "mean_difference": -0.05, "mean_absolute_difference_as_percent_of_the_mean_size": 4.1, "mean_absolute_difference_in_changes_between_members_as_percent_of_their_mean_size": 4.1}}}, {"quantity": "the product's shortest bond from the centre to that ligand, in Å", "methods_and_checks": ["B3LYP-D4 in C-PCM water, with no outer waters. Each species' form was chosen by ωB97M-V, allowing for outer waters, and so needn't be its lowest without them, or in another method."], "members": [{"member": "fluoride, as HF", "note": "In [MoO₂F₃(H₂O)]⁻.", "B3LYP-D4": 1.93}, {"member": "oxalate, as C₂H₂O₄", "note": "In [MoO₂(C₂HO₄)(C₂H₂O₄)(C₂O₄)]⁻.", "B3LYP-D4": 1.993}, {"member": "peroxide, as H₂O₂", "note": "In [MoO(HO₂)(O₂)₂(H₂O)]⁻.", "B3LYP-D4": 1.946}]}]}